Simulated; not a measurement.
{"formula": "BeO", "space_group": "P6_3mc", "property": "point defect", "of": {"defect": "Be vacancy"}, "method": {"name": "HSE06 supercell at one k-point, with the atoms relaxed from where r²SCAN left them after a search in PBEsol, and corrected for its size, with r²SCAN's changes of energy in a larger supercell of 224 atoms", "program": "VASP 6.6.1, with our DFT code for the band gap and the permittivities, and pydefect 0.10.1 for the correction", "known_error": "This sort of defect wasn't checked systematically, but donors' levels deeper than 0.1 eV were 0.3 eV from measured ones on average, and anion vacancies' 0.5 eV; it binds localised holes less deeply than our study in r²SCAN, by up to 2 eV in the widest gaps; those tests had no larger supercell and no relaxation in the hybrid."}, "notes": ["Charges from +4 to −2 were calculated, in a supercell of 104 atoms whose images lie 9.7 Å apart. There, at one mean-value k-point, away from Γ, VASP relaxed 48 defect structures with PBEsol, and then, with r²SCAN, the best at each charge that the defect held. A relaxation stops, often at its first step in the second functional, once it is predicted to gain under 4 meV more in the first or 8 meV in the second, and that gain is counted. One that runs out of steps may have up to 50 meV left. The size correction (after Kumagai and Oba) uses a static permittivity of 6.7 to 7.5 by axis.", "VASP then relaxed the perfect cell and eight of the defect's structures in HSE06, on the same lattice. The perfect cell's atoms hardly moved. The valence-band top is the perfect cell's highest level, moved by r²SCAN's step from its k-point to the true top, and the gap of 9.6 eV is HSE06's by our DFT code.", "Each charge's spin was chosen at a k-point that splits degenerate levels, and in PBEsol unless another came close there, so a higher one may be the true one. Only the nearest neighbours are listed, so longer bonds may be left out.", "The remaining notes are on the crystal's structure and ground state.", "The gap in r²SCAN is typically 20 to 30% too narrow, by our tests."], "caution": "Some of these results are doubtful; see the notes after them.", "values": {"host_band_gap_eV": 9.57, "stable_charges": null, "transition_levels": [{"charges": "+3/+2", "above_valence_band_eV": null, "below_conduction_band_eV": null}, {"charges": "+2/+1", "above_valence_band_eV": null, "below_conduction_band_eV": null}, {"charges": "+1/0", "above_valence_band_eV": null, "below_conduction_band_eV": null}, {"charges": "0/-1", "above_valence_band_eV": 1.82, "below_conduction_band_eV": 7.75}, {"charges": "-1/-2", "above_valence_band_eV": 2.37, "below_conduction_band_eV": 7.21}], "capture_of_a_carrier": {"charge_before": -1, "captures": "electron", "zero_phonon_line_eV": 7.21, "relaxation_energy_eV": 1.23, "mean_phonon_energy_meV": 111, "huang_rhys_factor": 11.1, "classical_barrier_to_nonradiative_capture_eV": 7.23, "emission_peak_if_radiative_eV": 5.97, "emission_width_at_300_K_eV": 0.88}}, "structure": {"cell": {"a": 2.691, "c": 4.37}, "sites": [["Be", "2b", "1/3", "2/3", 0], ["O", "2b", "1/3", "2/3", 0.3777]], "relaxed_in": "r²SCAN", "starting_structure": "a measured one from the Crystallography Open Database"}, "ground_state": {"method": "r²SCAN", "program": "our DFT code", "energy_above_hull_meV_per_atom": 0, "magnetic_order": "none"}, "notes_on_the_results": {"notes": ["The study in r²SCAN has these doubts. At a charge of +1, but for the move of the valence-band top to HSE06's, holes are bound hardly more deeply than in the perfect crystal, if at all, and may lie on the host. So that charge isn't counted. By this method a hole also traps itself in the perfect crystal, by 0.62 eV, so no more than the rest of its depth binds it to the defect. Whether a charge more positive than −1 is stable isn't known, since that turns on an energy that this method can't give. The hybrid started only from its structures, so a level beside a charge of +1 isn't settled here either.", "With r²SCAN, VASP also relaxed the states that are stable or nearly so in a larger supercell, of 224 atoms whose images lie 12.5 Å apart, and corrected them likewise. That changed their energies by −0.16 eV at +3, −0.08 eV at +2, −0.01 eV at +1, +0.05 eV at 0, +0.04 eV at −1 and −0.13 eV at −2. HSE06 wasn't run in that cell, and its energies at those charges are given the same changes. A still larger cell might move a level by up to as much again, either way.", "As the Fermi level rises through the gap, the defect's charge seems to go from +3 to +2, then +1, then 0, then −1, then −2. (+3/+2) isn't settled, and came out 0.59 eV above the valence-band top and 8.99 eV below the conduction-band bottom. (+2/+1) isn't settled, and came out 0.62 eV above the valence-band top and 8.96 eV below the conduction-band bottom. (+1/0) isn't settled, and came out 1.23 eV above the valence-band top and 8.34 eV below the conduction-band bottom. (0/−1) lies 1.82 eV above the valence-band top and 7.75 eV below the conduction-band bottom. (−1/−2) lies 2.37 eV above the valence-band top and 7.21 eV below the conduction-band bottom.", "Counting from the valence-band top, the study from r²SCAN's energies, in the same gap, has (+3/+1) at 0.42 eV; (+1/−1) unsettled at 1.31 eV; (−1/−2) at 3.40 eV. That study's energy at a charge of −1 isn't plain r²SCAN's, whose self-interaction tends to spread a carrier. The trapped hole's energy is taken from its orbital, as calculated in the same structure without that carrier. Not all of that study's levels are settled.", "At a charge of −2, its 4 nearest O (at first 1.64 Å away) move about 0.2 Å outwards. At a charge of −1, with one unpaired electron and 72% of the atoms' spin on one O, its 4 nearest O (at first 1.64 Å away) move about 0.15 Å outwards. At a charge of 0, with two unpaired electrons and 70% of the atoms' spin on two O, its 4 nearest O (at first 1.64 Å away) move about 0.15 Å outwards. At a charge of +1, with three unpaired electrons and 83% of the atoms' spin on four O, its 4 nearest O (at first 1.64 Å away) move about 0.15 Å outwards. At a charge of +2, with two unpaired electrons and 89% of the atoms' spin on three O, one O atom nearby moves 1.5 Å, into the empty site, and then has 1 O at 1.39 Å.", "The defect's own relaxation in HSE06 gained 0.53 eV at +4, 0.03 eV at +3, 0.02 eV at +2, 0.03 eV at +1, 0.22 eV at 0, 0.20 eV at −1 and 0.01 eV at −2. With self-interaction taken out, the study in r²SCAN traps a hole 3.40 eV from the valence-band top, at a charge of −1. Methods can differ by half an eV or more on such a carrier, even on one structure.", "At a charge of −1 the defect can capture an electron from the conduction-band bottom, which frees 7.21 eV. The atoms then move, by 0.8 amu^½ Å in mass-weighted distance, and give 1.23 eV to phonons, so the emission peaks at 5.97 eV. Of that relaxation, 0.40 eV is the correction for the cell's size, mostly for the ions' polarisation beyond it. The motion and its forces are only those within the cell. By the forces that set off that motion, the phonons' mean energy is 111 meV, and so the Huang–Rhys factor is 11. That makes the band 0.87 eV wide at half its height in the cold, and 0.88 eV at 300 K. The two states' parabolas cross 7.2 eV up, which is the classical barrier to capture without light. Any error in HSE06's gap passes into these energies. Stiff modes rule the phonons' mean energy, so the Huang–Rhys factor is a lower bound. In our one test, HSE06 put the emission of C in GaN 0.6 eV too low.", "At a charge of +4 at least one starting structure didn't settle, or rearranged the whole cell, and is left out. At a charge of 0 or above, the vacancy's holes can bond the anions around it in many ways. So further starting structures brought those anions together, or moved one towards the empty site. The most promising new structures, if any, were also relaxed in r²SCAN, and count where it finds them clearly lower. A still lower one isn't ruled out.", "HSE06 often makes so wide a gap too narrow, by a few tenths of an eV or, in the widest, by over 2 eV, so levels may lie further from one edge or both than is given, and one just inside the true gap may be missed."]}, "run_times": {"this_property": ["Our DFT code, r²SCAN single point (4 atoms, 486 k-points): 7 s on 4 vCPUs (Intel Xeon Platinum 8259CL).", "Our DFT code, HSE06 single point (4 atoms, 245 k-points): 2 s on 16 vCPUs (AMD EPYC).", "Our DFT code, r²SCAN single point with band energies (4 atoms, 847 k-points, bands at 4 k-points): 4 s on 4 vCPUs (AMD EPYC).", "Our DFT code, r²SCAN DFPT Γ-point phonons, permittivity and Born charges with their ground state (4 atoms, 486 k-points, further k-points of its own for the field's response): 9 s on 4 vCPUs (AMD EPYC).", "pydefect, finite-size charge corrections, 68 runs: 2 to 5 s each on 4 vCPUs, summing to 2.8 min.", "Its runs, timed or not, include those on the perfect crystal, and the semilocal search for the defect's structures."]}}